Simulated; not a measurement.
{"formula": "SrPd5Ag7", "space_group": "Imm2", "property": "orbital make-up of the electronic states", "method": {"name": "r²SCAN, with Löwdin's projections of the states", "program": "our DFT code", "known_error": "In our tests on 61 crystals, our DFT code and VASP agreed within 0.05 eV on a centre and 1 point on a share nine times in ten, but another choice of orbitals often changes a share by 10 to 60% of itself, and typically moves a centre by 0.1 eV, or by 0.3 for an early metal's d and 0.7 for a metal's p."}, "notes": ["Our DFT code projects the states on free atoms' orbitals, made orthogonal by Löwdin's method, and our own script averages over energy, so counts and shares are approximate.", "A shell's centre is the mean energy of the middle 80% of its filled states, over all its element's atoms, and its marks are the means around their 10% and 90% points. Its count includes its share of the bonds, so a formally empty shell has one too.", "Energies are from the Fermi level, and states are counted down to −12 eV. A shell may have gaps between its marks, so its centre is a mean and needn't be a level. Weight in a distant band can pull a mark far out, and the centre too.", "Densities of states are of both spins, and are converged to about 5%, except beside narrow peaks and in dips. Those at the Fermi level are averaged over about 0.1 eV, so beside a steep edge they take in its tail.", "The empty d shell of Sr is projected on for the shares, and not for the counts.", "The d shell of Sr is wide enough to take in part of the neighbours' states, so its weight at the Fermi level can be too high."], "caution": "Some of these results are doubtful; see the notes after them.", "structure": {"cell": {"a": 5.406, "b": 9.332, "c": 9.316}, "sites": [["Sr", "2a", 0, 0, 0], ["Pd", "2b", 0, 0.5, 0.2837], ["Pd", "8e", 0.2497, 0.2488, 0.7584], ["Ag", "2a", 0, 0, 0.3546], ["Ag", "2a", 0, 0, 0.6564], ["Ag", "2b", 0, 0.5, 0.7317], ["Ag", "4d", 0, 0.2817, 0.5076], ["Ag", "4d", 0, 0.3515, 0.0102]], "relaxed_in": "r²SCAN", "starting_structure": "a calculated one from the Alexandria database"}, "values": {"filled_shells": {"Pd 4d": {"electrons_per_atom": 9.5, "centre_eV": -2.33, "lower_mark_eV": -4.7, "upper_mark_eV": -0.9}, "Ag 4d": {"electrons_per_atom": 9.9, "centre_eV": -4.54, "lower_mark_eV": -5.6, "upper_mark_eV": -2.8}}, "states_at_the_fermi_level_per_eV_per_atom": 0.32, "mean_states_per_eV_per_atom_in_ranges_from_the_fermi_level": {"−1.5 to 0 eV": 0.84, "−0.3 to 0 eV": 0.35, "0 to 0.3 eV": 0.3, "0 to 1.5 eV": 0.3}, "shares_at_the_fermi_level_percent": {"Pd 4d": 48, "Ag 4d": 7, "Sr 4d": 5, "the rest": 40}, "states_at_the_fermi_level_per_eV_per_atom_of_its_element": {"Sr 4d": 0.19, "Pd 4d": 0.41, "Ag 4d": 0.043}}, "ground_state": {"method": "r²SCAN", "program": "our DFT code", "energy_above_hull_meV_per_atom": 23, "magnetic_order": "none"}, "notes_on_the_results": {"notes": ["Within 1.5 eV of the Fermi level the density of states, per eV and atom and averaged over about 0.1 eV, is highest (1.72) at the lower end of that range. Within 1.5 eV of the Fermi level it is lowest (0.28) at +1.40 eV.", "The rest of the states lies in shells that aren't named, such as most elements' outer s, or in no orbital, as between the atoms. At the Fermi level it is so large that the named shells are a poor description. Most metals' empty p shells aren't projected on, so their neighbours' counts and shares take in part of that weight."]}, "run_times": {"this_property": ["Our DFT code, r²SCAN single point with density of states, 2 runs (13 atoms, 8×8×8 k-mesh, 14×14×14 k-mesh for the density of states): 2.5 to 3.9 min each on 16 vCPUs.", "Of these, the runs added for the analysis of the shells (methods run: r²SCAN) used 62 vCPU-minutes.", "Of these, the runs added for the analysis of the Fermi level (methods run: r²SCAN) used 39 vCPU-minutes.", "A calculation may also rest on runs that weren't added for it."]}}